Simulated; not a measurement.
{"formula": "TlMgVBr6", "space_group": "C2", "property": "relaxed structure and formation energy", "method": {"name": "r²SCAN+U+rVV10 (U = 1 eV on V)", "program": "our DFT code", "known_error": "On oxides and halides with a U in our tests, it missed measured formation enthalpies by 0.03 eV per atom and volumes by 2% on average. Its competing phases and elements may have used any of our builds. Put on one zero, their energies agreed within 0.13 meV per atom in nine of ten, but about one magnetic run in fifty ended in another state."}, "notes": ["A learned potential took the relaxation's first steps, and DFT finished it. No distortion of lower symmetry was looked for, except any that an order of spins or orbitals brings, so the crystal may be unstable against one.", "The values with spin–orbit coupling rest on a further run, with no atom moved and the spins started along c. All the others leave it out. In our tests on six compounds, our DFT code and VASP differed by 0.01 eV per atom on average in the coupling's effect on the formation energy.", "The hull is built from a list of measured and predicted phases of these elements, in the same method. Most of those were relaxed by a learned potential and then loosely by DFT, which in a few left the potential's cell as it was.", "The energies of the metals with a U, and of O₂, F₂ and Cl₂, each have a shift that is fitted to measured formation enthalpies.", "A label such as Br1 counts that element's sites, in the structure's order.", "Our list of phases has no other structure of this formula, so none was compared.", "In our tests on five chlorides and bromides, the gap in r²SCAN with a U was up to 1.5 eV too narrow.", "r²SCAN+U+rVV10 can choose the wrong magnetic order, or give one to a crystal that really has none.", "With a U, an order of the d orbitals can distort a crystal far more than it really does."], "caution": "Some of these results are doubtful; see the notes after them.", "values": {"formation_energy_eV_per_atom": -1.217, "energy_above_hull_meV_per_atom": 40, "band_gap_eV": 1.18, "gap_is_direct": false, "least_direct_gap_eV": 1.29, "density_g_per_cm3": 4.51, "volume_Å3_per_atom": 31.05, "magnetic_order": "ferromagnetic", "kind_of_order_is_decided_in_this_method": false, "net_moment_μB_per_formula_unit": 2.0, "formation_energy_with_spin_orbit_eV_per_atom": -1.194, "band_gap_with_spin_orbit_eV": 1.14, "dimensions_of_bonding": 3, "is_polar": true, "nearest_neighbours_Å": {"V–Br": 2.53, "Mg–Br": 2.65, "Tl–Br": 3.23}, "neighbours": {"Tl": "6 Br (4 at 3.23 and 2 at 3.26 Å) [TlBr₆ octahedron, angles 84 to 98°]", "Mg": "6 Br (4 at 2.65 and 2 at 2.67 Å) [MgBr₆ octahedron, angles 81 to 98°]", "V": "6 Br (2 at 2.53 and 4 at 2.57 Å) [VBr₆ octahedron, angles 84 to 98°]", "Br1": "1 V at 2.57 Å, 1 Mg at 2.65 Å and 1 Tl at 3.23 Å", "Br2": "1 V at 2.53 Å, 1 Mg at 2.67 Å and 1 Tl at 3.26 Å", "Br3": "1 V at 2.57 Å, 1 Mg at 2.65 Å and 1 Tl at 3.23 Å"}, "shortest_distances_of_other_pairs_Å": {"Mg–V": 3.9}, "lowest_mixture_of_other_formulas": [{"formula": "TlMgBr3", "space_group": "Pnma", "share_of_atoms": 0.556, "formation_energy_eV_per_atom": -1.424, "structure_is_by_analogy": true}, {"formula": "VBr3", "space_group": "P-1", "share_of_atoms": 0.444, "formation_energy_eV_per_atom": -1.048, "structure_is_by_analogy": true}], "energy_above_that_mixture_meV_per_atom": 40}, "structure": {"cell": {"a": 6.77, "b": 11.707, "c": 7.051, "beta": 90.64}, "sites": [["Tl", "2a", 0, 0, 0], ["Mg", "2b", 0, 0.3323, 0.5], ["V", "2b", 0, 0.6676, 0.5], ["Br", "4c", 0.1228, 0.5047, 0.7144], ["Br", "4c", 0.1789, 0.8092, 0.7126], ["Br", "4c", 0.1942, 0.1818, 0.7116]], "relaxed_in": "r²SCAN+U+rVV10 (U = 1 eV on V)", "before_relaxation": {"source": "a calculated one from the Alexandria database", "space_group": "P312", "cell": {"a": 6.838, "c": 7.35}, "sites": [["Tl", "1a", 0, 0, 0], ["Mg", "1d", "1/3", "2/3", 0.5], ["V", "1f", "2/3", "1/3", 0.5], ["Br", "6l", 0.3792, 0.0138, 0.2969]]}}, "notes_on_the_results": {"notes": ["Another state ties with parallel spins, which are shown by convention.", "The lowest orders that were compared lie within 1 meV per magnetic atom of each other, so in this method the crystal would order only below about 10 K, if at all, unless other pairs of spins couple more strongly.", "The crystal's relaxation began in space group P312 with 9 atoms in the primitive cell, and didn't keep that symmetry.", "Through its 6 Br, Tl shares corners with 6 Mg and 6 V. Through its 6 Br, Mg shares edges with 3 V, and corners with 6 Tl. Through its 6 Br, V shares edges with 3 Mg, and corners with 6 Tl.", "The formation energy is relative to hcp Tl, hcp Mg, V's fitted energy and solid Br₂.", "The magnetic order is undecided, since the lowest states are too close to rank with confidence.", "The gap depends on the order: in r²SCAN+U+rVV10 and on the same k-points, another state, with opposed spins and no net moment, has a gap that is 0.08 eV wider.", "Occupations of the d shells' natural orbitals, out of 1 for each spin, with U = 1 eV on V: V, majority 0.99 × 2, 0.33, 0.30, 0.15 and minority 0.24, 0.23, 0.09, 0.06 × 2.", "The electrons with a U may settle in several states, and this is the lowest that a search found in this cell. The orbitals with a U have less symmetry than the starting structure, and the atoms were free to follow.", "The band gap is indirect, from the zone-boundary point k = (0, 0, 0.5) to the zone-boundary point k = (0, 1, 0.5). Both edges of the gap belong to the majority spin. The least direct gap within one spin lies at the zone-boundary point k = (0, 0, 0.5). Here k is in the reciprocal axes of the conventional cell."]}, "run_times": {"relaxation_and_ground_state": ["The learned potential PET-OMat, first guess at the structure, which DFT may not use (9 atoms): 6 s on 4 vCPUs (AMD EPYC).", "Our DFT code, r²SCAN+U+rVV10 single point (9 atoms, 4×4×4 k-mesh, spin-polarised): 56 s on 4 vCPUs (Intel Xeon).", "Our DFT code, r²SCAN+U+rVV10 search for the lowest filling of the orbitals, 3 runs (9 atoms, 12 k-points, spin-polarised, light settings): 23 s to 4.8 min each on 4 vCPUs (Intel Xeon), summing to 8.3 min.", "Our DFT code, r²SCAN+U+rVV10 single point, 14 runs (9 atoms): from 10 s (32 k-points, light settings) to 45 s (4×4×4 k-mesh, spin-polarised) on 4 vCPUs (Intel Xeon), summing to 6.2 min.", "Our DFT code, r²SCAN+U+rVV10 single point, 5 runs (18 atoms, spin-polarised, light settings): from 9 s (18 k-points) to 31 s (24 k-points) on 16 vCPUs (Intel Xeon), summing to 86 s.", "Our DFT code, r²SCAN+U+rVV10 relaxation, 6 runs (spin-polarised): from 25 s (9 atoms, 4×4×4 k-mesh, 8 steps) to 56 s (9 atoms, 144 k-points, 2 steps) on 16 vCPUs, summing to 3.6 min.", "Our DFT code, r²SCAN+U+rVV10 single point with band energies, 3 runs (9 atoms, 160 k-points, spin-polarised): from 16 s (bands at 20 k-points) to 30 s (bands at 76 k-points) on 16 vCPUs, summing to 65 s.", "Our DFT code, r²SCAN+U+rVV10 single point with band energies (9 atoms, 3×3×3 k-mesh, bands at 12 k-points, spin-polarised): 26 s on 4 vCPUs (Intel Xeon).", "Our DFT code, r²SCAN+U+rVV10+SOC single point with band energies (9 atoms, 3×3×3 k-mesh, bands at 12 k-points): 24 s on 16 vCPUs (Intel Xeon).", "Together these used 2.8 vCPU-hours."]}}